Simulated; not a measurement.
{"what": "The passage of one Ta atom through monolayer 1H-MoS₂ with a 21.8° tilt boundary of pentagons and heptagons, with S–S bonds.", "series": ["Metals through monolayer 1H-MoS₂ with a 21.8° tilt boundary of pentagons and heptagons, with S–S bonds (the metal changes)", "Ta through openings in monolayer 1H-MoS₂ (the opening changes)"], "method": "Plane-wave PAW DFT in our DFT code, with a smooth cutoff about 450 eV, Gaussian smearing of 0.01 eV, a dipole correction and a search for lower electronic states at each minimum and top. Structures, and every value that names no other method, are from r²SCAN+rVV10 on Γ alone, at its own lattice constant. The values of HSE06+rVV10, rev-vdW-DF2, RPBE are single points at those structures, and not their own minima or saddles. HSE06's rVV10 has our DFT code's own fitted damping. RPBE has no dispersion. Each value under energies includes the change that r²SCAN+rVV10 gave on a Γ-centred 3×3 k-mesh. The periodic cell is neutral, with one guest, and the sheet free-standing, with no substrate, metal film or field. Energies are static, with no zero-point or thermal terms, and with collinear spin and no spin–orbit coupling.", "search": "The learned potential PET-MAD-S 1.6 proposed the structures: it dropped the atom on up to ten spots of each face (or of one, where they're alike) and put it at 16 random places in the sheet, all within 2.6 Å of the defect's middle. The minima and tops given here were then relaxed in r²SCAN+rVV10, with every atom free and the cell fixed, the tops by a climbing elastic band. The atom was also dropped into the widest channel in r²SCAN+rVV10 itself. The path is the lowest over all those hops, which may be joined through copies by symmetry. Hops that looked far lower than the highest weren't climbed. No path was tried on which the atom stays behind in place of one of the sheet's, so a lower route may exist.", "lab_check": "The barriers are unchecked, as we found no measured one for a metal's passage through a known opening. Against related measurements, mostly on supported sheets or bulk crystals, r²SCAN+rVV10 missed two of our marks. Taking a top under the free atom's energy plus 0.3 eV as passable, it gave 4 of 5 reported outcomes (3 of them inferred with DFT's help), but not the only one that was blocked, Au at bilayer silica. For K on graphene it gave a binding 46% (0.46 eV) stronger, and a height just over 7% lower, than those on graphite, against marks of 25% and 7%. It met our marks on 6 bond lengths in graphene's holes (1.2% off on average; 4 are EXAFS fits of N-doped carbon powders) and on adatoms' sites and magnetism (5 of 6 right, but not Co's site).", "known_errors": "The search can miss a lower path or minimum. A second one, with other random starts and twice the effort, moved 5 of 58 random cases' barriers by over 0.1 eV: one down by 0.4 eV (53%), and four up by 8 to 14%. Another learned potential led DFT to a barrier over 0.1 eV lower in 2 of 27 (by 4 to 5%), and to such a deeper minimum in 1 of 28 (by 7% of its binding). Cells about twice as large moved 10 barriers by 0.05 eV on average (1.5% of their mean, but 45% of the smallest), and their binding energies by up to 7%, though the cases that depend most on the k-mesh weren't among them. In 4 cases VASP, on the same structures, differed by up to 0.02 eV in the barrier (at most 8%) and up to 0.13 eV in the binding energy (29% of that one).", "definitions": "A minimum counts if the guest has pulled none of the sheet's atoms from its place and lies within 3.4 Å of the defect's axis, or else only where no other was found. A landing is the lowest such one that an atom dropped from that side relaxed into, which can lie within the sheet, or at which the proposed paths stopped at over 2.1 Å from the middle on that side, if the way from there has the same top. A barrier is the path's top over that landing, so it leaves out the energy to get away again afterwards. The binding energy is the free atom's and the empty sheet's, less that of the deepest minimum that counts, which needn't lie on the path. A height is over the sheet's middle plane, as that lies about the atom. The solid metal is bcc Ta.", "empty_sheet": {"cell": "Mo40S80", "unstrained_lattice_constant_A": 3.172, "faces_are_alike": true, "widest_straight_channel_radius_to_the_nuclei_A": 2.02, "cell_moment_muB": {"r²SCAN+rVV10": 0.0, "HSE06+rVV10": 0.0, "rev-vdW-DF2": 0.0, "RPBE": 0.0}, "highest_filled_and_lowest_empty_level_from_the_upper_vacuum_eV": {"r²SCAN+rVV10": [-5.43, -5.31], "HSE06+rVV10": [-5.77, -5.17]}, "about": "The cell holds two opposed boundaries, 10.5 Å apart, and its sides were relaxed before the guest came. The second has the other element's like bonds, and the levels can be its."}, "free_atom_moment_muB": {"r²SCAN+rVV10": 3.0, "HSE06+rVV10": 3.0, "rev-vdW-DF2": 3.0, "RPBE": 3.0}, "outcome": "From above the atom relaxes as far as it does from below, so no barrier was found on the way in. What holds it back is the depth of its minimum. Another drop stopped further out, at a height of 2.8 Å and 5.6 eV higher in r²SCAN+rVV10, and the hop in from there wasn't climbed. In r²SCAN+rVV10 the opening holds the atom 6.8 eV more tightly than the perfect sheet does, so getting away costs more than passing.", "energies": {"barrier_from_above_eV": {"r²SCAN+rVV10": 0.0}, "binding_energy_eV": {"r²SCAN+rVV10": 9.96, "HSE06+rVV10": 10.6, "rev-vdW-DF2": 9.74, "RPBE": 8.52}, "deepest_minimum_over_the_solid_metal_eV": {"r²SCAN+rVV10": -1.65}, "deepest_minimum_over_an_adatom_on_the_perfect_sheet_eV": {"r²SCAN+rVV10": -6.84, "HSE06+rVV10": -7.67, "rev-vdW-DF2": -6.57, "RPBE": -6.21}}, "agreement": {"binding_energy": "The 4 functionals span 2.08 eV (21% of r²SCAN+rVV10's value), and agree on the sign."}, "landing_from_above": {"height_A": -0.0, "nearest_neighbours_A": {"S": [2.45, 2.45, 2.45, 2.45, 2.89, 2.89, 2.89, 2.89], "Mo": [2.68, 2.7, 2.7, 3.38]}, "guest_hirshfeld_moment_muB": 0.0, "guest_bader_charge_e": 1.66, "sheet_bonds_opened": ["S–S from 2.07 to 2.80 Å", "S–S from 2.07 to 2.80 Å"], "largest_move_of_a_sheet_atom_A": 0.48, "cell_moment_muB": {"r²SCAN+rVV10": 1.0, "HSE06+rVV10": 1.0, "rev-vdW-DF2": 1.0, "RPBE": 1.0}, "highest_filled_and_lowest_empty_level_from_the_upper_vacuum_eV": {"r²SCAN+rVV10": [-5.51, -5.44], "HSE06+rVV10": [-5.82, -5.41]}}, "deepest_minimum": {"height_A": -0.0, "nearest_neighbours_A": {"S": [2.37, 2.37, 2.42, 2.42, 2.7, 2.71], "Mo": [2.58, 2.85, 2.9, 3.16, 3.18]}, "guest_hirshfeld_moment_muB": 0.0, "guest_bader_charge_e": 1.66, "sheet_bonds_opened": ["S–S from 2.07 to 2.93 Å", "S–S from 2.07 to 2.93 Å"], "largest_move_of_a_sheet_atom_A": 0.62, "cell_moment_muB": {"r²SCAN+rVV10": 1.0, "HSE06+rVV10": 1.0, "rev-vdW-DF2": 1.0, "RPBE": 1.0}, "highest_filled_and_lowest_empty_level_from_the_upper_vacuum_eV": {"r²SCAN+rVV10": [-5.64, -5.52], "HSE06+rVV10": [-6.0, -5.45]}}, "structures": {"about": "Cartesian positions in Å, from r²SCAN+rVV10, of the guest and of 24 of the sheet's atoms about its way.", "cell": [[16.932, 0.0, 0.0], [0.0, 20.971, 0.0], [0.0, 0.0, 17.0]], "empty": ["Mo -0.55 2.23 0.00", "S -1.19 3.98 1.54", "S -1.19 3.98 -1.54", "S -1.87 1.04 1.67", "S -1.87 1.04 -1.67", "S 1.22 1.80 1.53", "S 1.22 1.80 -1.53", "Mo 2.41 3.28 0.00", "Mo -0.55 -2.23 0.00", "S 1.22 -1.80 1.53", "S 1.22 -1.80 -1.53", "S -1.87 -1.04 1.67", "S -1.87 -1.04 -1.67", "S -1.19 -3.98 1.54", "S -1.19 -3.98 -1.54", "S -4.79 0.00 1.56", "S -4.79 0.00 -1.56", "Mo 2.41 -3.28 0.00", "S -4.27 3.06 1.59", "Mo -3.67 1.41 0.00", "Mo 1.90 0.00 0.00", "S 3.68 0.00 1.56", "S 3.68 0.00 -1.56", "Mo -3.67 -1.41 0.00"], "landing_from_above": ["Ta -0.57 0.00 0.00", "Mo -0.66 2.70 0.00", "S -1.23 4.35 1.59", "S -1.23 4.35 -1.59", "S -1.78 1.40 1.60", "S -1.78 1.40 -1.60", "S 1.15 1.80 1.47", "S 1.15 1.80 -1.47", "Mo 2.40 3.31 0.00", "Mo -0.66 -2.70 0.00", "S 1.15 -1.80 1.47", "S 1.15 -1.80 -1.47", "S -1.78 -1.40 1.60", "S -1.78 -1.40 -1.60", "S -1.23 -4.35 1.59", "S -1.23 -4.35 -1.59", "S -4.64 0.00 1.56", "S -4.64 0.00 -1.55", "Mo 2.40 -3.31 0.00", "S -4.27 3.13 1.58", "Mo -3.60 1.49 0.00", "Mo 2.11 0.00 0.00", "S 3.76 0.00 1.64", "S 3.76 0.00 -1.64", "Mo -3.60 -1.49 0.00"], "deepest_minimum": ["Ta -0.79 0.25 0.00", "Mo -0.69 2.83 0.00", "S -1.30 4.44 1.60", "S -1.30 4.44 -1.60", "S -1.90 1.57 1.63", "S -1.90 1.57 -1.63", "S 1.03 1.63 1.45", "S 1.03 1.63 -1.45", "Mo 2.30 3.24 0.00", "Mo -0.45 -2.63 0.00", "S 1.34 -2.01 1.52", "S 1.34 -2.01 -1.52", "S -1.64 -1.34 1.60", "S -1.64 -1.34 -1.60", "S -1.13 -4.28 1.57", "S -1.13 -4.28 -1.57", "S -4.57 0.01 1.56", "S -4.57 0.01 -1.56", "Mo 2.53 -3.43 0.00", "S -4.37 3.19 1.58", "Mo -3.66 1.57 0.00", "Mo 2.02 -0.21 0.00", "S 3.73 -0.09 1.60", "S 3.73 -0.09 -1.60", "Mo -3.47 -1.46 0.00"]}, "run_times": ["relaxation with r²SCAN+rVV10 in our DFT code (3 atoms): 6 s on 8 vCPUs (AMD EPYC).", "starting structures, relaxed by the learned potential PET-MAD-S 1.6 (120 atoms): 83 s on 4 vCPUs (AMD EPYC).", "relaxation with r²SCAN+rVV10 in our DFT code (120 atoms): 51 s on 16 vCPUs (AMD EPYC).", "r²SCAN+rVV10 relaxations in our DFT code, with searches for lower electronic states, 6 runs (120 to 121 atoms): 254 to 2,583 s each on 16 vCPUs (AMD EPYC, Intel Xeon).", "a search for resting places and paths, by the learned potential PET-MAD-S 1.6 (121 atoms): 379 s on 8 vCPUs (AMD EPYC).", "single points in our DFT code, with searches for lower electronic states, by r²SCAN+rVV10, rev-vdW-DF2, RPBE, 4 runs (1 to 121 atoms): 84 to 2,192 s each on 16 vCPUs (AMD EPYC, Intel Xeon).", "HSE06+rVV10 single point in our DFT code, started from r²SCAN+rVV10's, with searches for lower electronic states, 4 runs (1 to 121 atoms): 16 to 178 s each on one H200.", "r²SCAN+rVV10 relaxation of the solid metal in our DFT code (1 atoms): 20 s on 8 vCPUs (AMD EPYC)."]}